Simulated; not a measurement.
{"formula": "Cu2HgSiTe2S2", "space_group": "C2", "property": "Seebeck coefficient against doping and temperature", "of": {"carriers": "electrons"}, "method": {"name": "Boltzmann equation at a constant relaxation time, on HSE06's bands with spin–orbit coupling, as our own script fitted them to its levels and r²SCAN's", "program": "The DFT code and BoltzTraP2 26.3.1", "known_error": "In our tests on 16 doped crystals with gaps under 1 eV in r²SCAN, it missed 66 measured coefficients by 20 μV/K in the median, and nine in ten by under 70."}, "notes": ["BoltzTraP2 interpolated the bands from 387 k-points that symmetry leaves distinct, and misses further points near the edges by about 2 meV.", "Each mass is that of one parabolic band with as many electrons and the same conductivity or Seebeck coefficient.", "The values without an axis are for grains of all orientations side by side. In so low a symmetry the axes are the conductivity's principal ones, which are found anew at each doping and temperature.", "While one sign of carrier conducts, the coefficient depends on how the relaxation time changes with energy, and not on its length. The second set of values has scattering in proportion to the density of states, which in doped crystals missed measurements by more, nearly always falling short, and sometimes had the wrong sign.", "Doping only moves the Fermi level in the static crystal's bands, which is crude at 10²¹ per cm³. Phonon drag and polarons are left out, and whether the crystal can be so doped or so heated isn't calculated.", "The remaining notes are on the crystal's structure and ground state.", "r²SCAN puts Cu's and Ag's filled d levels too high, so such a compound's gap is typically 0.6 to 1.1 eV too narrow, and can close."], "caution": "Some of these results are doubtful; see the notes after them.", "structure": {"cell": {"a": 12.314, "b": 5.816, "c": 5.8, "beta": 116.01}, "sites": [["Cu", "4c", 0.2499, 0, 0.3033], ["Hg", "2a", 0, 0.5007, 0], ["Si", "2b", 0, 0.0482, 0.5], ["Te", "4c", 0.1412, 0.7927, 0.861], ["S", "4c", 0.1261, 0.2376, 0.4032]], "relaxed_in": "r²SCAN", "starting_structure": "a calculated one from the Open Quantum Materials Database"}, "values": {"net_doping_per_cm3": [1e+18, 1e+19, 1e+20, 1e+21], "seebeck_coefficient_microvolt_per_K": {"300 K": [-254, -102, -64, null], "600 K": [-381, -211, -117, null], "900 K": [-480, -299, -163, null]}, "seebeck_coefficient_with_scattering_by_density_of_states_microvolt_per_K": {"300 K": [-197, -49, -11, null], "600 K": [-285, -105, -14, null], "900 K": [-353, -165, -37, null]}, "seebeck_coefficient_by_axis_microvolt_per_K": {"best conducting": {"300 K": [-255, -105, -67, null], "600 K": [-386, -216, -122, null], "900 K": [-489, -308, -170, null]}, "second": {"300 K": [-255, -103, -68, null], "600 K": [-385, -217, -124, null], "900 K": [-490, -309, -172, null]}, "third": {"300 K": [-251, -97, -52, null], "600 K": [-366, -192, -92, null], "900 K": [-448, -265, -126, null]}}, "conductivity_over_relaxation_time_1e18_per_ohm_m_s": {"300 K": [0.17, 1.5, 11, null], "600 K": [0.15, 1.4, 10, null], "900 K": [0.12, 1.2, 9.7, null]}, "conductivity_over_relaxation_time_by_axis_1e18_per_ohm_m_s": {"best conducting": {"300 K": [0.2, 1.8, 13, null], "600 K": [0.17, 1.6, 13, null], "900 K": [0.15, 1.4, 12, null]}, "second": {"300 K": [0.19, 1.7, 13, null], "600 K": [0.16, 1.5, 12, null], "900 K": [0.14, 1.3, 12, null]}, "third": {"300 K": [0.14, 1.2, 6.7, null], "600 K": [0.11, 0.99, 6.1, null], "900 K": [0.083, 0.77, 5.3, null]}}, "undoped_seebeck_coefficient_microvolt_per_K": {"600 K": -362, "900 K": -287}, "undoped_seebeck_coefficient_with_scattering_by_density_of_states_microvolt_per_K": {"600 K": -728, "900 K": -500}, "undoped_seebeck_coefficient_by_axis_microvolt_per_K": {"best conducting": {"600 K": -117, "900 K": -205}, "second": {"600 K": -460, "900 K": -326}, "third": {"600 K": -658, "900 K": -362}}, "undoped_conductivity_over_relaxation_time_1e18_per_ohm_m_s": {"600 K": 0.00025, "900 K": 0.012}, "undoped_conductivity_over_relaxation_time_by_axis_1e18_per_ohm_m_s": {"best conducting": {"600 K": 0.00031, "900 K": 0.014}, "second": {"600 K": 0.00027, "900 K": 0.013}, "third": {"600 K": 0.00017, "900 K": 0.0079}}, "undoped_carriers_of_each_sign_per_cm3": {"600 K": 1200000000000000.0, "900 K": 6.9e+16}, "fermi_level_above_the_conduction_band_bottom_eV": {"300 K": [-0.01, 0.1, 0.28, null], "600 K": [-0.08, 0.06, 0.26, null], "900 K": [-0.2, -0.01, 0.22, null]}, "conductivity_mass_in_electron_masses": {"300 K": [0.16, 0.18, 0.26, null], "600 K": [0.19, 0.21, 0.27, null], "900 K": [0.23, 0.24, 0.29, null]}, "seebeck_mass_in_electron_masses": {"300 K": [0.15, 0.17, 0.47, null], "600 K": [0.21, 0.24, 0.47, null], "900 K": [0.31, 0.34, 0.49, null]}, "highest_power_factor_over_relaxation_time_1e10_W_per_m_K2_s": {"300 K": 4.5, "600 K": 15, "900 K": 30}, "doping_at_that_power_factor_per_cm3": {"300 K": 1e+20, "600 K": 2e+20, "900 K": 3e+20}, "seebeck_coefficient_at_that_power_factor_microvolt_per_K": {"300 K": -60, "600 K": -89, "900 K": -108}, "with_a_coefficient_of_at_least_100_microvolt_per_K": {"highest_power_factor_over_relaxation_time_1e10_W_per_m_K2_s": {"300 K": 1.6, "600 K": 15}, "doping_at_that_power_factor_per_cm3": {"300 K": 1e+19, "600 K": 2e+20}, "seebeck_coefficient_at_that_power_factor_microvolt_per_K": {"300 K": -101, "600 K": -101}}, "gap_of_these_bands_eV": 0.96}, "ground_state": {"method": "r²SCAN", "program": "dft", "energy_above_hull_meV_per_atom": 76, "magnetic_order": "none"}, "notes_on_the_results": {"notes": ["The bands are r²SCAN's, corrected by a fit to HSE06's own levels at 40 k-points. Near the edges the fit misses a point that is left out of it by about 6 meV, on average.", "The bands have a gap of 0.96 eV, against a gap of 0.35 eV in r²SCAN with spin–orbit coupling. HSE06 was made self-consistent on a thin k-mesh, which can widen a narrow gap by about 0.05 eV.", "Within 0.3 eV of their bottom, the conduction bands have minima at Γ (one valley) and at the zone-boundary point k = (0.5, 0.5, −0.5) (2 valleys, 0.20 eV higher). Here k is in the reciprocal axes of the conventional cell. Valleys with a barrier of under 15 meV between them count as one.", "The undoped values hang on the gap, and the coefficient above all on the assumption that electrons and holes have the same relaxation time. At 600 and 900 K they hold only for a perfect crystal, since a real one's defects can outnumber so few carriers. At 300 K the gap is too wide for the sums to give them.", "A null Seebeck coefficient at one doping is where the Fermi level would lie over 0.5 eV beyond the gap, which wasn't calculated.", "The highest power factor is sought among the dopings of 10¹⁷ to 10²¹ per cm³ that give the coefficient the carriers' own sign, and leave the Fermi level within 0.5 eV of the gap. At 300 and 600 K its coefficient is under 100 μV/K in size, so the carriers' own conduction of heat would leave a poor thermoelectric."]}, "run_times": {"this_property": ["r²SCAN+SOC single point with band energies, 8 runs (8 atoms, 120 k-points): from 18 s (bands at 11 k-points) to 40 s (bands at 80 k-points) on 16 vCPUs (AMD EPYC), summing to 3.5 min.", "Gaussian-process model of a hybrid's correction to the bands, 3 runs: 2 to 3 s each on 4 vCPUs (AMD EPYC), summing to 7 s.", "HSE06+SOC single point with band energies, 2 runs (8 atoms, 24 k-points, light settings): 88 s (bands at 13 k-points) and 2.7 min (bands at 18 k-points) on 16 vCPUs (AMD EPYC).", "BoltzTraP2, band interpolation and Boltzmann transport (8 atoms, 8 bands, 387 irreducible k-points): 31 s on 4 vCPUs (AMD EPYC).", "BoltzTraP2, band interpolation and search for valleys (8 atoms, 8 bands, 387 irreducible k-points): 27 s on 4 vCPUs (AMD EPYC).", "Together these used 2.1 vCPU-hours."]}}